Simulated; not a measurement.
{"formula": "NbPtSe4", "space_group": "Cm", "property": "one free layer's structure and bands, and the energy to peel it off the crystal", "method": {"name": "r²SCAN+rVV10", "program": "dft", "known_error": "In our tests its exfoliation energies lay within the wide scatter of measurements for three crystals and 35% under the one measurement for a fourth, and of gapless layers only graphene has been compared, whose work function it put 0.3 eV too low."}, "notes": ["The layer is polar, so its work functions are for its lower face and then its upper one, by the heights in its structure.", "The layer's values leave out spin–orbit coupling.", "The shortest contact between the crystal's layers is Se–Se.", "The layer was relaxed with about 14 Å of vacuum between its images, keeping its symmetry, and wasn't tested for distortions or unstable vibrations. Its cell is converged to about 0.3% by its stress, with any steps made between relaxations in fixed cells.", "The space group and the ground state are the bulk crystal's, as are the sizes of the errors in the later notes, though their warnings about the method hold for the layer too."], "values": {"exfoliation_energy_meV_per_Å2": 23.2, "exfoliation_energy_meV_per_atom": 83, "layer_band_gap_eV": 0.0, "layer_states_at_fermi_level_per_eV_per_atom": 0.62, "layer_work_function_eV": [4.81, 4.67], "layer_step_in_vacuum_level_eV": 0.14, "layer_magnetic_order": "none", "layer_thickness_between_outermost_nuclei_Å": 3.49, "layer_strain_when_freed_percent": {"least": -0.2, "greatest": 0.1}, "layer_spacing_in_the_crystal_Å": 6.23, "shortest_contact_between_layers_Å": 3.63}, "structure": {"free_layer": {"layer_group_in_its_standard_setting": "pm11", "cell": {"a": 3.554, "b": 6.05, "gamma": 90.0}, "columns": ["element", "x", "y", "height_Å"], "atoms": [["Pt", 0.0, 0.0643, 0.057], ["Nb", 0.5, 0.648, -0.003], ["Se", 0.0, 0.7577, -1.745], ["Se", 0.5, 0.2552, -1.306], ["Se", 0.0, 0.4234, 1.396], ["Se", 0.5, 0.9333, 1.745]], "relaxed_in": "r²SCAN+rVV10"}, "bulk_crystal": {"cell": {"a": 12.764, "b": 3.563, "c": 6.043, "beta": 102.33}, "sites": [["Pt", "2a", 0, 0, 0], ["Nb", "2a", 0.4962, 0, 0.5841], ["Se", "2a", 0.1077, 0, 0.4089], ["Se", "2a", 0.391, 0, 0.1419], ["Se", "2a", 0.6358, 0, 0.9346], ["Se", "2a", 0.8561, 0, 0.6264]], "relaxed_in": "r²SCAN+rVV10", "starting_structure": "a calculated one from the Alexandria database"}}, "ground_state": {"method": "r²SCAN+rVV10", "program": "dft", "energy_above_hull_meV_per_atom": 105, "magnetic_order": "none"}, "run_times": {"this_property": ["r²SCAN+rVV10 single point, 9 runs (6 atoms): from 15 s (144 k-points, spin-polarised, cell with vacuum) to 62 s (1,584 k-points) on 16 vCPUs, summing to 4.6 min.", "r²SCAN+rVV10 single point, 2 runs (6 atoms, 144 k-points, cell with vacuum): 18 to 38 s each on 4 vCPUs.", "r²SCAN+rVV10 relaxation in a fixed cell, 4 runs (6 atoms, 144 k-points, cell with vacuum): from 13 s (6 steps) to 24 s (4 steps) on 16 vCPUs, summing to 64 s.", "r²SCAN+rVV10 single point with band energies (6 atoms, 144 k-points, bands at 187 k-points, cell with vacuum): 15 s on 16 vCPUs (AMD EPYC).", "Together these used 98 vCPU-minutes."]}}